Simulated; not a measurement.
{"formula": "Y6CoI10", "space_group": "P-1", "property": "refractive index and optical absorption", "method": {"name": "r²SCAN+rVV10 by independent particles, moved to HSE06's gap, without excitons, local fields, phonons or spin–orbit coupling", "program": "dft", "known_error": "We have no test on magnets, and in our tests on 54 other crystals with direct gaps over 1.2 eV, it missed the refractive index measured below the gap by 3% on average."}, "notes": ["In a magnet one shift for all transitions is crude, and those within an ion's own shell, which colour many such crystals, are missing. If p, d or f levels of I form a band edge, spin–orbit coupling mixes them, which can brighten a weak or forbidden transition, though not one that parity forbids, and can shrink the spread between polarisations.", "HSE06 can hold up moments and open a false gap in a compound that is really a metal, as many with one d electron or a mixed valence are.", "The onsets share the error of HSE06's gap. In our tests on 44 magnetic insulators of 3d metals, HSE06 missed the measured gap, mostly an edge of absorption, by 0.7 eV on average, and was usually too wide.", "Coordinates of k are in the reciprocal axes of the conventional cell.", "The remaining notes are on the crystal's structure and ground state.", "Without a U, the gap in r²SCAN+rVV10 of a compound with moments on an open d shell can be several times too narrow.", "r²SCAN+rVV10 can choose the wrong magnetic order, or give one to a crystal that really has none."], "caution": "Some of these results are doubtful; see the notes after them.", "values": {"refractive_index_at_long_wavelengths": 2.6, "electronic_permittivity": 6.78, "refractive_index_at_589_nm": 2.36, "refractive_index_at_589_nm_by_polarisation": {"at 6° from a": 2.07, "at 21° from b": 2.46, "at 34° from c": 2.54}, "birefringence_at_long_wavelengths": 0.144, "birefringence_at_589_nm": 0.47, "abbe_number": null, "onset_of_direct_absorption_at_1_per_μm_eV": 0.76, "onset_above_band_gap_eV": 0.08, "onset_of_direct_absorption_at_10_per_μm_eV": 1.88, "direct_absorption_at_589_nm_per_μm": 12, "efficiency_of_an_ideal_solar_cell_0.5_μm_thick_by_direct_absorption_percent": 19.2}, "structure": {"cell": {"a": 7.581, "b": 9.44, "c": 9.558, "alpha": 107.65, "beta": 97.23, "gamma": 104.99}, "sites": [["Y", "2i", 0.0295, 0.7266, 0.9195], ["Y", "2i", 0.113, 0.0401, 0.7577], ["Y", "2i", 0.3517, 0.1257, 0.1661], ["Co", "1a", 0, 0, 0], ["I", "2i", 0.0872, 0.3741, 0.8164], ["I", "2i", 0.2112, 0.7325, 0.6447], ["I", "2i", 0.2699, 0.0918, 0.4679], ["I", "2i", 0.3591, 0.4607, 0.2772], ["I", "2i", 0.451, 0.8084, 0.0934]], "relaxed_in": "r²SCAN+rVV10", "starting_structure": "a calculated one from the Materials Project"}, "ground_state": {"method": "r²SCAN+rVV10", "program": "dft", "energy_above_hull_meV_per_atom": 1, "magnetic_order": "ferrimagnetic", "kind_of_order_is_decided_in_this_method": false}, "notes_on_the_results": {"notes": ["Every transition is moved up by 0.36 eV, which makes the least direct gap 0.74 eV, as in HSE06. The band gap in HSE06 is 0.68 eV, and without phonons nothing is absorbed between the two.", "The transition across r²SCAN+rVV10's least direct gap, at a point near k = (−0.24, 0.12, 0.01), is weak: its Kane energy 2|p|²/m is 0.02 eV, as a mean over polarisations. The first transition at that point whose mean Kane energy is 1 eV or more lies 2.86 eV higher.", "Some polarisation reaches 1 per μm at 0.74 eV, and each has done so by 1.15 eV. But they don't all reach it at once until 1.32 eV.", "Up to 8 eV, the mean ε₂, smoothed, has 5 peaks, of which the lowest in energy and the most prominent are 1.5 at 0.9 eV, 2.7 at 2.0 eV, 3.0 at 3.1 eV and 5.7 at 4.5 eV.", "Light of 589 nm lies above the direct gap, so the index there is the real part of a complex one, which we haven't tested and which can change fast with the wavelength. The mean index rises by 0.0503 from 656 to 486 nm, for an Abbe number of 26.9, which doesn't count, since the crystal absorbs at or near those wavelengths.", "Sunlight (AM1.5G) offers 61.0 mA/cm² above the band gap of 0.68 eV, of which a film 500 nm thick on a mirror, with no reflection at its front, absorbs 51.6 by direct transitions. With only the radiative loss of a perfect absorber with that gap, a film's efficiency would be 19.2%.", "Where absorption is strong near so narrow a direct gap, a small error in that gap changes the index greatly, even at long wavelengths. So the index, the permittivity and any birefringence may be far off.", "The remaining notes are on the crystal's structure and ground state.", "The magnetic order is undecided, since the lowest states are too close to rank with confidence.", "The gap depends on the order: in r²SCAN+rVV10 and on the same k-points, another state, with opposed spins and no net moment, has a gap that is 0.10 eV wider."]}, "run_times": {"this_property": ["HSE06 single point with band energies (17 atoms, 12 k-points, bands at 11 k-points, spin-polarised): 1.8 min on 32 vCPUs (AMD EPYC).", "PBEsol+U single point, 4 runs (17 atoms, 8 k-points, spin-polarised): 27 to 44 s each on 4 vCPUs (AMD EPYC), summing to 2.3 min.", "PBEsol+U search for the lowest filling of the orbitals (17 atoms, 8 k-points, spin-polarised, light settings): 71 s on 4 vCPUs (AMD EPYC).", "HSE06 single point with band energies (17 atoms, 12 k-points, bands at 11 k-points, spin-polarised): 14 min on 32 vCPUs (AMD EPYC).", "r²SCAN+rVV10 single point with independent-particle optics, 2 runs (17 atoms, 80 k-points, spin-polarised): 2.7 min (1 k-point for the optics, 59 empty bands) and 53 min (139 empty bands) on 16 vCPUs (AMD EPYC).", "Together these used 24 vCPU-hours."]}}